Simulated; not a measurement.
{"formula": "Ti4Pt2O", "space_group": "Fd-3m", "property": "relaxed structure and formation energy", "method": {"name": "r²SCAN", "program": "dft", "known_error": "On alloys and other crystals with few anions or none in our tests, it missed measured formation enthalpies by 0.05 eV per atom and volumes by 1.5% on average. Its competing phases and elements may have used any of our builds. Put on one zero, their energies agreed within 0.13 meV per atom in nine of ten, but about one magnetic run in fifty ended in another state."}, "notes": ["A learned potential took the relaxation's first steps, and DFT finished it. No distortion of lower symmetry was looked for, except any that an order of spins or orbitals brings, so the crystal may be unstable against one.", "The values with spin–orbit coupling rest on a further run, with no atom moved and the spins started along c. All the others leave it out.", "The hull is built from a list of measured and predicted phases of these elements, in the same method. Most of those were relaxed by a learned potential and then loosely by DFT, which in a few left the potential's cell as it was.", "In our tests the cohesive energies of 22 transition metals missed by 0.4 eV per atom on average, and a compound carries its elements' errors in proportion.", "The states at the Fermi level are averaged over about 0.1 eV.", "A label such as Ti1 counts that element's sites, in the structure's order.", "The formation energy is relative to ω-Ti (lower in r²SCAN than its usual form), fcc Pt and O₂ molecules.", "Our list of phases has no other structure of this formula, so none was compared."], "caution": "Some of these results are doubtful; see the notes after them.", "structure": {"origin_choice": 2, "cell": {"a": 11.692}, "sites": [["Ti", "16c", 0, 0, 0], ["Ti", "48f", 0.4426, 0.125, 0.125], ["Pt", "32e", 0.2169, 0.2169, 0.2169], ["O", "16d", 0.5, 0.5, 0.5]], "relaxed_in": "r²SCAN", "before_relaxation": {"source": "a guess, made by putting other elements into another crystal's structure, and relaxing or resizing it with learned potentials", "space_group": "Fd-3m", "origin_choice": 2, "cell": {"a": 11.685}, "sites": [["Ti", "16c", 0, 0, 0], ["Ti", "48f", 0.4426, 0.125, 0.125], ["Pt", "32e", 0.2182, 0.2182, 0.2182], ["O", "16d", 0.5, 0.5, 0.5]]}}, "values": {"formation_energy_eV_per_atom": -1.473, "energy_above_hull_meV_per_atom": 0, "cohesive_energy_eV_per_atom": 6.18, "band_gap_eV": 0.0, "states_at_fermi_level_per_eV_per_atom": 0.76, "unenhanced_sommerfeld_coefficient_mJ_per_K2_per_mol_of_atoms": 1.8, "density_g_per_cm3": 9.94, "volume_Å3_per_atom": 14.27, "magnetic_order": "ferromagnetic", "kind_of_order_is_decided_in_this_method": false, "net_moment_μB_per_formula_unit": 0.97, "formation_energy_with_spin_orbit_eV_per_atom": -1.475, "band_gap_with_spin_orbit_eV": 0.0, "states_at_fermi_level_with_spin_orbit_per_eV_per_atom": 0.81, "dimensions_of_bonding": 3, "is_polar": false, "nearest_neighbours_Å": {"Ti–O": 2.17, "Ti–Pt": 2.59}, "neighbours": {"Ti1": "6 Pt at 2.59 Å and 6 Ti at 3.06 Å [icosahedron]", "Ti2": "2 O at 2.17 Å (144° apart), 4 Pt (2 at 2.63 and 2 at 3.05 Å) and 10 Ti (4 at 3.02, 2 at 3.06 and 4 at 3.13 Å)", "Pt": "9 Ti (3 at 2.59, 3 at 2.63 and 3 at 3.05 Å) and 3 Pt at 3.04 Å", "O": "6 Ti at 2.17 Å [OTi₆ octahedron]"}, "lowest_mixture_of_other_formulas": [{"formula": "Ti5Pt3O", "space_group": "P6_3/mcm", "share_of_atoms": 0.643, "formation_energy_eV_per_atom": -1.38, "structure_is_by_analogy": true}, {"formula": "Ti3PtO", "space_group": "I4/mcm", "share_of_atoms": 0.357, "formation_energy_eV_per_atom": -1.635, "structure_is_by_analogy": true}], "energy_above_that_mixture_meV_per_atom": -2}, "notes_on_the_results": {"notes": ["The relaxed crystal is itself among the listed phases, one built by analogy with a form of Ti₄Cu₂O.", "The magnetic order is undecided, since the lowest states are too close to rank with confidence. DFT often gives a metal weak moments that the real one lacks, so this one's may not be real."]}, "run_times": {"relaxation_and_ground_state": ["The learned potential PET-MAD, first guess at the structure, which DFT may not use (28 atoms): 12 s on 4 vCPUs (AMD EPYC).", "r²SCAN single point, 2 runs (28 atoms): 19 s (5×5×5 k-mesh, light settings) and 40 s (3×3×3 k-mesh, spin-polarised) on 4 vCPUs (Intel Xeon).", "r²SCAN single point, 28 runs (spin-polarised): from 11 s to 4.4 min (both of those: 28 atoms, 5×5×5 k-mesh, light settings) on 16 vCPUs, summing to 50 min.", "r²SCAN relaxation, 3 runs (28 atoms, 5×5×5 k-mesh, spin-polarised): from 32 s to 91 s (both of those: 5 steps) on 16 vCPUs (Intel Xeon), summing to 3.5 min.", "r²SCAN single point with band energies (28 atoms, 6×6×6 k-mesh, bands at 29 k-points, spin-polarised): 47 s on 16 vCPUs (Intel Xeon).", "r²SCAN single point with density of states (28 atoms, 4×4×4 k-mesh, 8×8×8 k-mesh for the density of states, spin-polarised): 19 s on 16 vCPUs (Intel Xeon).", "r²SCAN+SOC single point with density of states (28 atoms, 4×4×4 k-mesh, 8×8×8 k-mesh for the density of states): 2.6 min on 16 vCPUs (Intel Xeon).", "Together these used 15 vCPU-hours."]}}